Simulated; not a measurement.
{"material": "NbGe₂ on GaN(10-10)", "family": "contacts to nitride semiconductors", "design": {"semiconductor": "GaN", "face": "(10-10)", "contact": "NbGe2"}, "name": "NbGe₂ on GaN(10-10)", "semiconductor": "GaN", "semiconductor_face": "(10-10)", "contact": "NbGe2", "contact_structure": "CrSi₂ type", "contact_space_group": "P6_222", "spin": "none, so any magnetic order is left out", "terminating_element": null, "segregated_element": null, "method": "Periodic cells of alternating semiconductor and contact, each with two interfaces and its own orientation of the contact, which takes the strain. The learned potential PET-MAD chose each cell's endings and arrangement. Our DFT code then relaxed all but the semiconductor's middle in r²SCAN (PAW, 480 eV). A barrier joins r²SCAN's Fermi level to the bulk's HSE06 band edges through the electrostatic potential in that middle, with spin–orbit coupling in the valence edge. It and the interface energy are means of the cell's two interfaces. The interface energy is against the bulk semiconductor and the strained contact, whose strain energy is the learned potential's, at the chemical potentials given, which are in the middle of any range that is left free, and against the pure element for any added atoms. That with no reservoir has each cell at the potentials that favour it least, of those that the two crystals allow. A relaxation has settled once its forces are under 0.12 eV/Å and the next step promises under 0.03 eV, or once they are under 0.35 eV/Å and two steps have gained under 0.03 eV.", "check_against_measurements": {"summary": "This method failed its comparison with measurements on such contacts. Against published electron barriers of 13 contacts on GaN and AlN, it was 1.16 eV off (root mean square), though studies of n-type and p-type layers differ by more than that among themselves. Within one study, the difference between two contacts was 1.00 eV off, which is worse than the 0.42 eV of predicting none. AlGaN₂, BN, most compounds and interface energies are unchecked. That comparison came before the search was made to favour stoichiometric faces, and a rerun of most of its cases was still worse than predicting none. The calculated gaps of GaN and AlN are 3.15 and 5.61 eV, against a measured 3.43 (Liu et al., MRS Proceedings) and 6.02 (Physical Review B 82, 075208, 2010). So these values are this method's, and aren't known to be a real contact's.", "properties": {}}, "notes": ["with one cell, the barrier is that of the arrangement found, and another search could give a different one", "every interface is clean and at 0 K; the search lets the outer 3 to 4 Å of each crystal mix, which for a reactive metal can take up most or all of the contact, as that may be only 11 Å thick", "the search is short and can miss the lowest arrangement, and the barriers have no image lowering or band bending", "the k-mesh is shifted to leave out the zone's centre, so states at a band's very edge aren't sampled; a negative barrier means that the Fermi level lies in the band, and its size is rough", "VASP supplied the band edges' small steps from the k-mesh to the true extrema, and the spin–orbit shift", "in choosing the cells, any more or less N than a stoichiometric face has was priced at whichever end of the semiconductor's range of chemical potentials favours it least"], "electron_barrier_eV": 0.7, "hole_barrier_eV": 2.45, "hse06_band_gap_eV": 3.15, "interface_energy_J_per_m2": 1.79, "interface_energy_with_no_reservoir_J_per_m2": 1.96, "values_are": "means over the cells", "cells_without_a_result": 0, "barrier_standard_error_eV": 0.27, "barrier_standard_error_is": "from the 0.27 eV by which such a contact's cells usually scatter", "chemical_potentials_against_the_elements_eV": {"Ga": -0.65, "N": -0.65, "Nb": -0.49, "Ge": -0.25}, "cells": [{"contact_face": "(10-10)", "contact_strains_percent": [4.3, -5.9], "area_angstrom2": 33.1, "formula": "Ga34Ge21N34Nb12", "electron_barrier_eV": 0.7, "hole_barrier_eV": 2.45, "interface_energy_J_per_m2": 1.79, "k_mesh": [6, 4, 1], "largest_force_eV_per_angstrom": 0.116, "relaxation_settled": true, "thickest_mixed_layer_angstrom": 0.0, "contact_atoms": 33, "contact_atoms_over_3.6_angstrom_from_the_semiconductors": 24, "structure_from_the_learned_potential": {"lattice_angstrom": [[0.0, 5.194, 0.0], [-6.377, 0.0, 0.0], [0.914, 2.095, 40.704]], "species": ["Ge", "Ge", "Nb", "Ge", "Ge", "Ge", "Nb", "Nb", "Ga", "N", "N", "Ga", "N", "Ga", "Ga", "N", "N", "Ga", "N", "Ga", "Ga", "N", "Ga", "N", "N", "N", "Ga", "Ga", "Ga", "N", "Ga", "N", "Ga", "N", "Ga", "N", "Ga", "N", "Ga", "N", "Ga", "N", "Ga", "N", "Ga", "N", "Ga", "N", "Ga", "N", "Ga", "N", "Ga", "N", "Ga", "N", "Ga", "N", "Ga", "N", "Ga", "Ga", "N", "N", "N", "Ga", "N", "Ga", "Ga", "Ga", "N", "N", "N", "Ga", "N", "Ga", "Nb", "Ge", "Ge", "Ge", "Nb", "Nb", "Ge", "Ge", "Ge", "Nb", "Ge", "Ge", "Ge", "Nb", "Nb", "Ge", "Ge", "Ge", "Nb", "Ge", "Ge", "Ge", "Nb", "Nb", "Ge"], "cartesian_positions_angstrom": [[-4.743, 2.502, -16.404], [-0.467, 5.054, -16.24], [-2.527, 1.374, -15.761], [-4.575, 5.074, -15.117], [-0.36, 2.53, -14.79], [-2.929, 3.191, -13.754], [-0.167, 4.854, -13.309], [-3.26, 0.583, -12.984], [-5.004, 2.723, -12.034], [-4.967, 0.621, -11.974], [-1.53, 0.66, -11.938], [-1.299, 2.645, -11.883], [-4.778, 3.228, -10.132], [-4.819, 5.181, -10.11], [-1.584, 5.18, -10.088], [-1.584, 3.233, -10.067], [-3.204, 0.626, -9.228], [-3.196, 2.581, -9.208], [-0.006, 0.634, -9.177], [-6.356, 2.589, -9.154], [-3.194, 5.184, -7.36], [-3.191, 3.226, -7.371], [-0.001, 5.186, -7.329], [-6.37, 3.232, -7.338], [-1.603, 0.634, -6.444], [-4.779, 0.636, -6.44], [-1.599, 2.592, -6.433], [-4.774, 2.592, -6.424], [-4.781, -0.0, -4.591], [-4.781, 3.238, -4.6], [-1.596, -0.0, -4.593], [-1.596, 3.237, -4.605], [0.0, 2.599, -3.682], [0.0, 0.642, -3.682], [-3.188, 2.599, -3.682], [-3.188, 0.642, -3.682], [-3.188, 0.002, -1.841], [-3.188, 3.239, -1.841], [0.0, 0.002, -1.841], [0.0, 3.239, -1.841], [-4.783, 2.599, -0.92], [-4.783, 0.642, -0.92], [-1.594, 2.599, -0.92], [-1.594, 0.642, -0.92], [-1.594, 0.002, 0.92], [-1.594, 3.239, 0.92], [-4.783, 0.002, 0.92], [-4.783, 3.239, 0.92], [-3.188, 2.599, 1.841], [-3.188, 0.642, 1.841], [0.0, 2.599, 1.841], [0.0, 0.642, 1.841], [0.0, 0.002, 3.682], [0.0, 3.239, 3.682], [-3.188, 0.002, 3.682], [-3.188, 3.239, 3.682], [-1.596, 2.6, 4.591], [-1.592, 0.643, 4.608], [-4.783, 2.599, 4.588], [-4.782, 0.644, 4.602], [-4.779, 5.194, 6.422], [-1.583, 5.197, 6.434], [-4.789, 3.239, 6.441], [-1.606, 3.24, 6.447], [-3.183, 0.64, 7.349], [-0.008, 2.596, 7.336], [-6.36, 0.641, 7.37], [-3.202, 2.594, 7.347], [-3.179, 5.187, 9.161], [-6.33, 5.191, 9.2], [-0.03, 3.252, 9.182], [-3.245, 3.24, 9.218], [-1.565, 0.672, 10.068], [-1.625, 2.692, 10.106], [-4.728, 0.609, 10.12], [-4.844, 2.571, 10.142], [-1.656, 0.772, 12.077], [-4.27, 0.189, 12.059], [-5.81, 2.395, 12.525], [-1.83, 3.398, 12.687], [-5.96, 4.75, 13.986], [-3.708, 2.052, 14.136], [-1.639, 0.777, 14.895], [-3.74, 4.603, 15.301], [-5.936, 2.171, 15.427], [-1.661, 3.385, 16.342], [-5.854, 4.7, 16.927], [-3.814, 2.059, 16.96], [-1.648, 0.775, 17.703], [-3.773, 4.665, 18.462], [-5.905, 2.073, 18.486], [-1.648, 3.377, 19.178], [-3.765, 2.086, 19.927], [-5.907, 4.659, 19.929], [-1.65, 0.777, 20.658], [-5.903, 2.088, 21.386], [-3.771, 4.659, 21.373], [-1.65, 3.36, 22.117], [-3.78, 2.072, 22.847], [-5.911, 4.687, 22.816], [-1.667, 0.759, 23.623]]}, "structure_relaxed_in_r2scan": {"lattice_angstrom": [[0.0, 5.194, 0.0], [-6.377, 0.0, 0.0], [0.883, 2.183, 40.648]], "species": ["Ge", "Ge", "Nb", "Ge", "Ge", "Ge", "Nb", "Nb", "Ga", "N", "N", "Ga", "N", "Ga", "Ga", "N", "N", "Ga", "N", "Ga", "Ga", "N", "Ga", "N", "N", "N", "Ga", "Ga", "Ga", "N", "Ga", "N", "Ga", "N", "Ga", "N", "Ga", "N", "Ga", "N", "Ga", "N", "Ga", "N", "Ga", "N", "Ga", "N", "Ga", "N", "Ga", "N", "Ga", "N", "Ga", "N", "Ga", "N", "Ga", "N", "Ga", "Ga", "N", "N", "N", "Ga", "N", "Ga", "Ga", "Ga", "N", "N", "N", "Ga", "N", "Ga", "Nb", "Ge", "Ge", "Ge", "Nb", "Nb", "Ge", "Ge", "Ge", "Nb", "Ge", "Ge", "Ge", "Nb", "Nb", "Ge", "Ge", "Ge", "Nb", "Ge", "Ge", "Ge", "Nb", "Nb", "Ge"], "cartesian_positions_angstrom": [[-4.708, 2.502, -16.36], [-0.466, 4.991, -16.244], [-2.512, 1.326, -15.73], [-4.58, 5.008, -15.123], [-0.332, 2.489, -14.785], [-2.845, 3.212, -13.808], [-0.198, 4.83, -13.338], [-3.271, 0.564, -12.986], [-5.004, 2.747, -12.022], [-4.988, 0.642, -11.989], [-1.541, 0.663, -11.95], [-1.26, 2.648, -11.887], [-4.782, 3.255, -10.106], [-4.823, 5.204, -10.128], [-1.595, 5.198, -10.1], [-1.588, 3.249, -10.066], [-3.21, 0.645, -9.222], [-3.198, 2.6, -9.208], [-0.013, 0.656, -9.181], [-6.362, 2.609, -9.157], [-3.198, 5.195, -7.367], [-3.192, 3.24, -7.36], [-0.004, 5.2, -7.342], [-6.374, 3.247, -7.332], [-1.605, 0.644, -6.443], [-4.783, 0.645, -6.438], [-1.602, 2.601, -6.436], [-4.777, 2.601, -6.429], [-4.782, 0.002, -4.596], [-4.781, 3.241, -4.595], [-1.597, 0.002, -4.599], [-1.595, 3.24, -4.599], [0.0, 2.599, -3.682], [0.0, 0.642, -3.682], [-3.188, 2.599, -3.682], [-3.188, 0.642, -3.682], [-3.188, 0.002, -1.841], [-3.188, 3.239, -1.841], [0.0, 0.002, -1.841], [0.0, 3.239, -1.841], [-4.783, 2.599, -0.92], [-4.783, 0.642, -0.92], [-1.594, 2.599, -0.92], [-1.594, 0.642, -0.92], [-1.594, 0.002, 0.92], [-1.594, 3.239, 0.92], [-4.783, 0.002, 0.92], [-4.783, 3.239, 0.92], [-3.188, 2.599, 1.841], [-3.188, 0.642, 1.841], [0.0, 2.599, 1.841], [0.0, 0.642, 1.841], [0.0, 0.002, 3.682], [0.0, 3.239, 3.682], [-3.188, 0.002, 3.682], [-3.188, 3.239, 3.682], [-1.597, 2.598, 4.598], [-1.591, 0.642, 4.602], [-4.783, 2.598, 4.596], [-4.783, 0.642, 4.6], [-4.782, 5.193, 6.434], [-1.584, 5.195, 6.439], [-4.792, 3.237, 6.439], [-1.613, 3.238, 6.444], [-3.182, 0.639, 7.341], [-0.015, 2.596, 7.344], [-6.367, 0.643, 7.369], [-3.206, 2.591, 7.364], [-3.178, 5.189, 9.167], [-6.328, 5.198, 9.219], [-0.038, 3.26, 9.17], [-3.252, 3.239, 9.222], [-1.577, 0.678, 10.077], [-1.628, 2.709, 10.128], [-4.72, 0.612, 10.101], [-4.867, 2.563, 10.157], [-1.631, 0.78, 12.092], [-4.275, 0.165, 12.076], [-5.77, 2.426, 12.533], [-1.829, 3.393, 12.67], [-5.969, 4.757, 13.998], [-3.706, 2.042, 14.139], [-1.646, 0.761, 14.934], [-3.736, 4.594, 15.303], [-5.931, 2.14, 15.454], [-1.638, 3.407, 16.377], [-5.829, 4.727, 16.916], [-3.798, 2.043, 16.942], [-1.633, 0.78, 17.67], [-3.748, 4.647, 18.44], [-5.904, 2.105, 18.444], [-1.635, 3.389, 19.215], [-3.757, 2.107, 19.905], [-5.888, 4.638, 19.905], [-1.632, 0.772, 20.627], [-5.896, 2.15, 21.315], [-3.76, 4.631, 21.314], [-1.651, 3.38, 22.074], [-3.785, 2.056, 22.826], [-5.89, 4.702, 22.762], [-1.653, 0.756, 23.501]]}}], "notes_on_the_results": {"notes": ["the search could add or remove atoms at the chemical potentials given, as if from a reservoir, and the interface energy includes what that gained; had the two crystals been their only source, with pure elements left over, the same cells would give 1.96 J/m², or less if those elements reacted in turn"]}, "run_times": ["structure search with the learned potential PET-MAD (101 atoms): 646 s on 16 vCPUs (AMD EPYC).", "r²SCAN relaxation in our DFT code (101 atoms): 315 s on 16 vCPUs (Intel Xeon).", "r²SCAN single point in our DFT code (101 atoms): 704 s on 16 vCPUs (Intel Xeon)."]}